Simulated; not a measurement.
{"formula": "SiO2", "space_group": "C222_1", "property": "relaxed structure and formation energy", "method": {"name": "r²SCAN", "program": "dft", "known_error": "On oxides and halides in our tests, it missed measured formation enthalpies by 0.07 eV per atom and volumes by 1% on average. Its competing phases and elements may have used any of our builds. Put on one zero, their energies agreed within 0.13 meV per atom in nine of ten, but about one magnetic run in fifty ended in another state."}, "notes": ["The hull is built from a list of measured and predicted phases of these elements, in the same method. Most of those were relaxed by a learned potential and then loosely by DFT, which in a few left the potential's cell as it was.", "A label such as O1 counts that element's sites, in the structure's order.", "The formation energy is relative to diamond Si and O₂ molecules.", "The gap in r²SCAN is typically 20 to 30% too narrow, by our tests."], "structure": {"cell": {"a": 4.933, "b": 8.82, "c": 8.209}, "sites": [["Si", "8c", 0.0906, 0.1639, 0.4372], ["O", "4a", 0.809, 0, 0], ["O", "4b", 0, 0.1542, 0.25], ["O", "8c", 0.161, 0.2181, 0.9515]], "relaxed_in": "r²SCAN", "before_relaxation": {"source": "a calculated one from the Materials Project", "space_group": "P2_1", "cell": {"a": 4.931, "b": 8.18, "c": 5.005, "beta": 118.37}, "sites": [["Si", "2a", 0.0815, 0, 0.3495], ["Si", "2a", 0.2458, 0.6259, 0.3062], ["O", "2a", 0.0488, 0.5085, 0.4098], ["O", "2a", 0.1508, 0.8129, 0.3094], ["O", "2a", 0.1775, 0.5735, 0.9694], ["O", "2a", 0.3909, 0.1076, 0.4659]]}}, "values": {"formation_energy_eV_per_atom": -3.013, "energy_above_hull_meV_per_atom": 9, "cohesive_energy_eV_per_atom": 6.46, "band_gap_eV": 6.33, "gap_is_direct": true, "least_direct_gap_eV": 6.33, "density_g_per_cm3": 2.23, "volume_Å3_per_atom": 14.88, "magnetic_order": "none", "dimensions_of_bonding": 3, "is_polar": false, "nearest_neighbours_Å": {"Si–O": 1.6}, "neighbours": {"Si": "4 O (1 at 1.60 and 3 at 1.61 Å) [SiO₄ tetrahedron]", "O1": "2 Si at 1.61 Å (144° apart)", "O2": "2 Si at 1.60 Å (174° apart)", "O3": "2 Si at 1.61 Å (145° apart)"}, "shortest_distances_of_other_pairs_Å": {"Si–Si": 3.07}, "lowest_mixture_of_other_formulas": [{"formula": "Si6O13", "space_group": "C2/m", "share_of_atoms": 0.745, "formation_energy_eV_per_atom": -2.693, "structure_is_from": "the Materials Project"}, {"formula": "Si5O8", "space_group": "P1", "share_of_atoms": 0.255, "formation_energy_eV_per_atom": -2.453, "structure_is_from": "the Materials Project"}], "energy_above_that_mixture_meV_per_atom": -381}, "measured": ["Measured on SiO2 (phase not stated): band gap 9.0 eV (300 K).", "Measured on SiO2 (amorphous, fused silica): band gap 9.0 eV (298 K).", "Measured on SiO2 (quartz, P3121): cohesive energy 446 kcal/mol (298 K).", "Measured on SiO2 (phase not stated): cohesive energy 433 kcal/mol.", "Measured on SiO2 (phase not stated): cohesive energy 1864.9 kJ/mol, or 6.4428 eV per atom (enthalpy of atomisation at 298 K).", "Measured: density 2.26 g/cm³ (α-tridymite, natural mineral).", "Measured: density 2.26 g/cm³ (α-tridymite).", "Measured on SiO2 (phase not stated): formation enthalpy -910.9 kJ/mol, or -3.147 eV/atom (298.15 K, solid).", "Measured on SiO2 (phase not stated): formation enthalpy -910.9 kJ/mol (298.15 K, solid).", "Measured on SiO2 (α): formation enthalpy -910.7 kJ/mol (single crystal, 298.15 K, calorimetry).", "Measured on SiO2 (P42/mnm): optical gap 8.75 eV (single crystal, 290 K, optical absorption threshold).", "Measured: volume 15.08 Å³/atom (diffraction)."], "notes_on_the_results": {"notes": ["DFT reaches this structure both by itself and after a learned potential has taken the relaxation's first steps. No distortion of lower symmetry was looked for, except any that an order of spins or orbitals brings, so the crystal may be unstable against one.", "The crystal's relaxation began in space group P2_1 with 12 atoms in the primitive cell, and ended within 0.03 Å of the higher symmetry of space group C222_1.", "Through its 4 O, Si shares corners with 4 Si (Si–O–Si 144 to 174°).", "The crystal lies 9 meV per atom above another structure of this formula, a measured one (COD 9005017) in space group P3_221. That structure has a formation energy of −3.021 eV per atom and 12.6 Å³ per atom, and is listed with 9 atoms in its primitive cell. On its own mesh of k-points, that structure's gap is 6.6 eV in r²SCAN.", "No moments survive from a start with parallel spins.", "The band gap is direct, at Γ. The valence bands are as high at the zone-boundary point k = (0, 1, 0), to within 0.01 eV. Here k is in the reciprocal axes of the conventional cell."]}, "run_times": {"relaxation_and_ground_state": ["The learned potential PET-MAD, first guess at the structure, which DFT may not use (12 atoms): 11 s on 4 vCPUs (AMD EPYC).", "r²SCAN single point, 2 runs (12 atoms, 48 k-points, spin-polarised): 15 to 18 s each on 4 vCPUs (AMD EPYC).", "r²SCAN relaxation, 5 runs (12 atoms): from 9 s (32 k-points, 2 steps) to 24 s (48 k-points, 9 steps) on 4 vCPUs (AMD EPYC), summing to 77 s.", "r²SCAN relaxation (12 atoms, 256 k-points, 2 steps): 11 s on 16 vCPUs (AMD EPYC).", "r²SCAN single point with band energies (12 atoms, 48 k-points, bands at 124 k-points): 10 s on 16 vCPUs (AMD EPYC).", "r²SCAN single point with band energies (12 atoms, 48 k-points, bands at 21 k-points): 13 s on 4 vCPUs (AMD EPYC).", "Together these used 15 vCPU-minutes."]}}